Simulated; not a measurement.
{"formula": "BaFe(PO4)F2", "space_group": "P2_1/c", "property": "relaxed structure and formation energy", "method": {"name": "r²SCAN+U (U = 2.5 eV on Fe)", "program": "dft", "known_error": "On oxides and halides with a U in our tests, it missed measured formation enthalpies by 0.03 eV per atom and volumes by 1% on average. Its competing phases and elements may have used one too. Put on one zero, their energies agreed within 0.13 meV per atom in nine of ten, but about one magnetic run in fifty ended in another state."}, "notes": ["A learned potential took the relaxation's first steps, and DFT finished it. No distortion of lower symmetry was looked for, except any that an order of spins or orbitals brings, so the crystal may be unstable against one.", "The hull is built from a list of measured and predicted phases of these elements, in the same method. Most of those were relaxed by a learned potential and then loosely by DFT, which in a few left the potential's cell as it was.", "The energies of the metals with a U, and of O₂, F₂ and Cl₂, each have a shift that is fitted to measured formation enthalpies.", "In our tests on fluorides of Cr and Co, the method favoured the metal's higher valence by about 0.2 eV per metal atom, which bears on the energy above the hull.", "A label such as Fe1 counts that element's sites, in the structure's order.", "The formation energy is relative to bcc Ba, Fe's fitted energy, black P (measured enthalpies usually start from red P or else from white P, which lies higher), O₂'s fitted energy and F₂'s fitted energy.", "Our list of phases has no other structure of this formula, so none was compared.", "The relaxed crystal is itself among the listed phases, one from the Materials Project.", "Its gap is called direct or indirect in the zone of the magnetic cell, which is twice as large as the crystal's primitive cell and folds its bands.", "In our tests on oxides, the gap in r²SCAN with a U missed measured ones by 0.5 eV on average, and was about as often too wide as too narrow.", "r²SCAN+U can choose the wrong magnetic order, or give one to a crystal that really has none."], "values": {"formation_energy_eV_per_atom": -2.917, "energy_above_hull_meV_per_atom": 0, "band_gap_eV": 2.54, "gap_is_direct": true, "least_direct_gap_eV": 2.54, "density_g_per_cm3": 4.6, "volume_Å3_per_atom": 13.08, "magnetic_order": "antiferromagnetic", "kind_of_order_is_decided_in_this_method": true, "net_moment_μB_per_formula_unit": 0.0, "dimensions_of_bonding": 3, "is_polar": false, "nearest_neighbours_Å": {"P–O": 1.52, "Fe–F": 1.93, "Fe–O": 1.95, "Ba–F": 2.67}, "neighbours": {"Ba": "3 F (2 at 2.67 and 1 at 2.73 Å) and 7 O at 2.79 to 3.09 Å [2 more O at 3.52 to 3.54 Å]", "Fe1": "4 O (2 at 1.95 and 2 at 2.03 Å) and 2 F at 1.99 Å [FeO₄F₂ octahedron, angles 85 to 95°]", "Fe2": "4 F (2 at 1.93 and 2 at 1.97 Å) and 2 O at 2.00 Å [FeF₄O₂ octahedron, angles 85 to 95°]", "P": "4 O at 1.52 to 1.57 Å", "O1 and O4": "1 P at 1.54 to 1.55 Å, 1 Fe at 1.95 to 2.00 Å (P–O–Fe 125 to 145°) and 1 Ba at 3.03 to 3.09 Å", "O2": "1 P at 1.52 Å and 3 Ba (1 at 2.85, 1 at 2.90 and 1 at 2.93 Å)", "O3": "1 P at 1.57 Å, 1 Fe at 2.03 Å (P–O–Fe 129°) and 2 Ba at 2.79 and 2.91 Å", "F1": "2 Fe at 1.97 and 1.99 Å (130° apart) and 1 Ba at 2.67 Å", "F2": "1 Fe at 1.93 Å and 2 Ba at 2.67 and 2.73 Å"}, "shortest_distances_of_other_pairs_Å": {"Ba–P": 3.45, "Fe–Fe": 3.59, "Ba–Fe": 3.87}, "lowest_mixture_of_other_formulas": [{"formula": "BaFeF5", "space_group": "P2_1/c", "share_of_atoms": 0.311, "formation_energy_eV_per_atom": -3.359, "structure_is_from": "the Materials Project"}, {"formula": "BaFe2(P2O7)2", "space_group": "P-1", "share_of_atoms": 0.311, "formation_energy_eV_per_atom": -2.502, "structure_is_from": "the Materials Project"}, {"formula": "Ba2P2O7", "space_group": "Pnma", "share_of_atoms": 0.285, "formation_energy_eV_per_atom": -3.112, "structure_is_from": "the Materials Project"}, {"formula": "Fe2O3", "space_group": "R-3c", "share_of_atoms": 0.093, "formation_energy_eV_per_atom": -1.703, "structure_is_from": "the Materials Project"}], "energy_above_that_mixture_meV_per_atom": -49}, "structure": {"cell": {"a": 5.243, "b": 12.789, "c": 7.951, "beta": 117.95}, "sites": [["Ba", "4e", 0.1438, 0.2026, 0.687], ["Fe", "2a", 0, 0, 0], ["Fe", "2d", 0.5, 0, 0.5], ["P", "4e", 0.3714, 0.6129, 0.3051], ["O", "4e", 0.227, 0.5965, 0.4331], ["O", "4e", 0.2764, 0.7176, 0.204], ["O", "4e", 0.2947, 0.1155, 0.0602], ["O", "4e", 0.3033, 0.5225, 0.1607], ["F", "4e", 0.1759, 0.5543, 0.7653], ["F", "4e", 0.3381, 0.1389, 0.4482]], "relaxed_in": "r²SCAN+U (U = 2.5 eV on Fe)", "before_relaxation": {"source": "a calculated one from the Materials Project", "space_group": "P2_1/c", "cell": {"a": 5.289, "b": 12.978, "c": 8.059, "beta": 117.88}, "sites": [["Ba", "4e", 0.1494, 0.201, 0.6857], ["Fe", "2a", 0, 0, 0], ["Fe", "2d", 0.5, 0, 0.5], ["P", "4e", 0.3727, 0.6142, 0.3046], ["O", "4e", 0.2311, 0.5932, 0.432], ["O", "4e", 0.2785, 0.72, 0.2119], ["O", "4e", 0.293, 0.1163, 0.0628], ["O", "4e", 0.3002, 0.5277, 0.1546], ["F", "4e", 0.1825, 0.5571, 0.7636], ["F", "4e", 0.3324, 0.1379, 0.4465]]}}, "notes_on_the_results": {"notes": ["Through its 7 O and 3 F, Ba shares faces with 2 Ba, edges with 3 Fe and 2 P, and corners with 4 Ba, 2 Fe and 3 P. Through its 4 O and 2 F, Fe1 shares edges with 4 Ba, and corners with 2 Fe (Fe–F–Fe 130°) and 4 P. Through its 2 O and 4 F, Fe2 shares edges with 2 Ba, and corners with 4 Ba, 2 Fe (Fe–F–Fe 130°) and 2 P. Through its 4 O, P shares edges with 2 Ba, and corners with 3 Ba and 3 Fe.", "Occupations of the d shells' natural orbitals, out of 1 for each spin, with U = 2.5 eV on Fe: Fe1, majority 1.00 × 2, 0.99 × 3 and minority 0.25, 0.19, 0.11, 0.08, 0.06; Fe2, majority 1.00 × 2, 0.99 × 3 and minority 0.24, 0.19, 0.10, 0.08, 0.07."]}, "run_times": {"relaxation_and_ground_state": ["The learned potential PET-OMat, first guess at the structure, which DFT may not use (36 atoms): 9 s on 4 vCPUs (Intel Xeon).", "r²SCAN+U single point, 19 runs: from 15 s (36 atoms, 12 k-points, light settings) to 3.4 min (72 atoms, 6 k-points, spin-polarised, light settings) on 4 vCPUs, summing to 18 min.", "r²SCAN+U single point, 4 runs (spin-polarised): from 14 s (72 atoms, 8 k-points, light settings) to 43 s (36 atoms, 108 k-points) on 16 vCPUs, summing to 1.7 min.", "r²SCAN+U single point, 2 runs (spin-polarised): 4 s (36 atoms, 108 k-points) and 6 s (72 atoms, 54 k-points) on one H100 GPU.", "r²SCAN+U relaxation (36 atoms, 20 k-points, spin-polarised, 5 steps): 93 s on 4 vCPUs (Intel Xeon Platinum 8488C).", "r²SCAN+U relaxation, 3 runs (spin-polarised, 5 steps): from 27 s to 95 s (both of those: 36 atoms, 20 k-points) on 16 vCPUs, summing to 3.1 min.", "r²SCAN+U single point with band energies, 2 runs (72 atoms, 54 k-points, spin-polarised): 2.9 min (bands at 15 k-points) and 4.4 min (bands at 55 k-points) on 16 vCPUs (Intel Xeon).", "Together these used 4.5 vCPU-hours and 10 s of an H100."]}}